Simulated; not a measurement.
{"formula": "Ti3NbIr2", "space_group": "Cmmm", "property": "optical response and colour of a metal", "method": {"name": "r²SCAN", "program": "dft", "known_error": "In our tests on 21 metals, its reflectance near 633 nm missed the measured one by 4 percentage points in the median, but by 19 to 28 in copper, TiN and AuAl₂, and in an earlier test by 38 in VN."}, "notes": ["The spectrum is that of independent particles, without local fields or spin–orbit coupling. The free electrons' damping isn't calculated, but taken as 0.1 eV. The transitions between bands are smeared by 0.1 eV, and their lifetimes, which would smooth peaks and dips, are left out.", "A reflectance is a flat surface's at normal incidence, and the colour is that of its mirror reflection in daylight. They and ε are means over polarisations. The film is free-standing and has that mean ε, and the sunlight is AM1.5G. The sphere is far smaller than the wavelength, and a value for a range is a mean over photon energy.", "The lowest plasmon is taken as the first energy at which ε₁ rises through zero with an ε₂ under 2, or under 5 if that zero is sharp. The strongest peak of energy loss can lie far higher. Over 8 eV ε₁ often grazes zero, so the plasmon can be many eV wide, and another zero could have counted. Its energy hasn't been tested against measurement."], "structure": {"cell": {"a": 4.464, "b": 13.468, "c": 3.065}, "sites": [["Ti", "2a", 0, 0, 0], ["Ti", "4i", 0, 0.3316, 0], ["Nb", "2c", 0.5, 0, 0.5], ["Ir", "4j", 0, 0.1685, 0.5]], "relaxed_in": "r²SCAN", "starting_structure": "a calculated one from the Alexandria database"}, "values": {"unscreened_plasma_energy_of_free_electrons_eV": 4.3, "least_unscreened_plasma_energy_over_polarisations_eV": 3.42, "polarisation_of_plasmon_and_onset": "along c", "lowest_plasmon_eV": 11.46, "interband_onset_eV": null, "reflectance_percent": {"450 nm": 56, "550 nm": 65, "633 nm": 67, "650 nm": 67}, "permittivity_at_633_nm": {"ε1": -6.3, "ε2": 41}, "interband_ε2": {"0.5 eV": 44, "0.75 eV": 42, "1 eV": 39, "1.25 eV": 42, "1.5 eV": 48, "2 eV": 39, "3 eV": 18, "5 eV": 12}, "plasmonic_quality_−ε1/ε2_at_633_nm": 0.15, "colour_CIELAB": {"L*": 84, "a*": 0, "b*": 7, "C*": 7}, "sunlight_absorbed_by_an_opaque_piece_percent": 37, "daylight_through_a_10_nm_film_percent": 13, "width_of_hyperbolic_range_eV": 0.0, "absorption_of_a_small_sphere_in_water_um2_per_um3": {"400 to 700 nm": 11, "700 to 1350 nm": 2.6}, "mean_interband_ε2_from_800_to_2500_nm": 42}, "ground_state": {"method": "r²SCAN", "program": "dft", "energy_above_hull_meV_per_atom": 3, "magnetic_order": "none"}, "notes_on_the_results": {"notes": ["The free electrons' plasma energy is 4.30 eV (4.4 along a, 3.4 along b and 5.0 along c). The plasmon is given for light polarised along c, where the crystal conducts best. That polarisation's ε₁ first rises through zero at 0.85 eV, but with an ε₂ of 48 that is too damped to count as a plasmon. The lowest zero that is sharp, or has little loss, is the plasmon at 11.46 eV.", "Up to 8 eV, the mean ε₂ of the transitions between bands has a local peak of 52 at 1.6 eV. For light polarised along c, the ε₂ of the transitions between bands is already over 1 at 0.3 eV, the lowest energy that is looked at, so no onset is given. A clear window, in which it stays under 1 just above the plasmon, is looked for only where the plasmon lies under 5 eV.", "At 633 nm, depending on the polarisation, it reflects 66% along a, 66% along b and 69% along c, a contrast of 4 points by the unrounded values.", "The absorption of a small sphere of it in water has no strong, clear peak between 0.5 and 5 eV, but rises to 40 μm² per μm³ by 5 eV. The sphere's plasmon needs ε₁ near −3.5 and a small ε₂.", "From 2.69 eV to 3.95 eV, ε₁ is negative for one polarisation and positive for another, and that is the widest of several such stretches. But to count as hyperbolic it has to be larger in size than ε₂ in both, and no such range is 0.05 eV wide. Within that stretch it comes nearest at 3.32 eV, where ε is 5.4 + 19i along a, 1.8 + 18i along b and −4.1 + 17i along c."]}, "run_times": {"this_property": ["r²SCAN single point with independent-particle optics (6 atoms, 640 k-points, 59 empty bands): 36 min on 4 vCPUs (AMD EPYC)."]}}